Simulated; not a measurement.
{"formula": "Hf2N2S", "space_group": "Immm", "property": "orbital make-up of the electronic states", "method": {"name": "r²SCAN, with Löwdin's projections of the states", "program": "our DFT code", "known_error": "In our tests on 61 crystals, our DFT code and VASP agreed within 0.05 eV on a centre and 1 point on a share nine times in ten, but another choice of orbitals often changes a share by 10 to 60% of itself, and typically moves a centre by 0.1 eV, or by 0.3 for an early metal's d and 0.7 for a metal's p."}, "notes": ["Our DFT code projects the states on free atoms' orbitals, made orthogonal by Löwdin's method, and our own script averages over energy, so counts and shares are approximate.", "A shell's centre is the mean energy of the middle 80% of its filled states, over all its element's atoms, and its marks are the means around their 10% and 90% points. Its count includes its share of the bonds, so a formally empty shell has one too.", "What a shell has below the lowest energy that is counted, as in the 2s bands of N, O and F, is left out, so its count can be short.", "Energies are from the valence-band top, and states are counted down to −12 eV. A shell may have gaps between its marks, so its centre is a mean and needn't be a level. Weight in a distant band can pull a mark far out, and the centre too.", "The shares of the highest filled and the lowest empty state are means over any states that are degenerate with them. Those within 0.3 eV can differ, since a flatter band nearby can outweigh that state.", "The rest of the states lies in shells that aren't named, such as most elements' outer s, or in no orbital, as between the atoms. Most metals' empty p shells aren't projected on, so their neighbours' counts and shares take in part of that weight.", "These states are calculated without spin–orbit coupling, which would split Hf 5d.", "The remaining notes are on the crystal's structure and ground state.", "A real form can lie above another if it is made at high pressure or temperature. DFT can also misrank two forms, as r²SCAN puts rutile above anatase, and hcp Co above bcc.", "The gap in r²SCAN is typically 20 to 30% too narrow, by our tests."], "caution": "The crystal's structure or ground state is in some doubt; see the notes after the results.", "values": {"filled_shells": {"Hf 5d": {"electrons_per_atom": 2.0, "centre_eV": -3.52, "lower_mark_eV": -5.0, "upper_mark_eV": -1.8}, "N 2p": {"electrons_per_atom": 4.2, "centre_eV": -2.91, "lower_mark_eV": -4.8, "upper_mark_eV": -1.1}, "S 3p": {"electrons_per_atom": 4.8, "centre_eV": -2.68, "lower_mark_eV": -4.6, "upper_mark_eV": -1.2}}, "shares_within_0.3_eV_of_the_valence_band_top_percent": {"N 2p": 86, "Hf 5d": 7, "S 3p": 3, "the rest": 4}, "shares_within_0.3_eV_of_the_conduction_band_bottom_percent": {"Hf 5d": 87, "N 2p": 8, "the rest": 5}, "shares_of_the_highest_filled_state_percent": {"N 2p": 90, "S 3p": 4, "Hf 5d": 3, "the rest": 3}, "shares_of_the_lowest_empty_state_percent": {"Hf 5d": 99, "the rest": 1}}, "structure": {"cell": {"a": 3.504, "b": 4.13, "c": 11.454}, "sites": [["Hf", "4i", 0, 0, 0.174], ["N", "4j", 0.5, 0, 0.2786], ["S", "2b", 0, 0.5, 0.5]], "relaxed_in": "r²SCAN", "starting_structure": "a calculated one from the Materials Project"}, "ground_state": {"method": "r²SCAN", "program": "our DFT code", "energy_above_hull_meV_per_atom": 44, "magnetic_order": "none"}, "notes_on_the_results": {"notes": ["The remaining notes are on the crystal's structure and ground state.", "The crystal lies 44 meV per atom above another structure of this formula, one built by analogy with a form of Zr₂N₂S, in space group P6_3/mmc."]}, "run_times": {"this_property": ["Our DFT code, r²SCAN single point with density of states (5 atoms, 8×8×8 k-mesh, 17×17×17 k-mesh for the density of states): 12 s on 16 vCPUs (AMD EPYC)."]}}